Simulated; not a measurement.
{"title": "Mg(C₅H₅)₂(g) + H* → MgC₅H₅* + C₅H₆(g), at a surface N adatom on H-covered AlN(0001)-2×2 with N adatoms", "sort": "exchange with a surface group", "process": "epitaxy on AlN from the vapour, or its doping, pretreatment or contamination", "equation": "Mg(C₅H₅)₂(g) + H* → MgC₅H₅* + C₅H₆(g)", "surface": "H-covered AlN(0001)-2×2 with N adatoms: the face that ends in Al, with one adatom over a hollow and one rest atom in each 2×2 unit. Each dangling bond bears H. The site is a surface N atom. In the equation, * marks a group on the surface.", "molecules": ["magnesocene"], "series": [{"series": "exchange with a surface group, as the reaction changes (crystal: AlN; face: (0001)-2×2 with N adatoms; cover of the other sites: H; at a surface N adatom)", "what_changes": "the reaction", "here": "Mg(C₅H₅)₂(g) + H* → MgC₅H₅* + C₅H₆(g)"}, {"series": "exchange with a surface group, as the crystal changes (reaction: Mg(C₅H₅)₂(g) + H* → MgC₅H₅* + C₅H₆(g); face: (0001)-2×2 with N adatoms; cover of the other sites: H; at a surface N adatom)", "what_changes": "the crystal", "here": "AlN"}, {"series": "exchange with a surface group, as the face changes (reaction: Mg(C₅H₅)₂(g) + H* → MgC₅H₅* + C₅H₆(g); crystal: AlN; cover of the other sites: H)", "what_changes": "the face", "here": "(0001)-2×2 with N adatoms, at a surface N adatom"}], "method": {"slab": "The slab has 8 atomic layers, and was built at the bulk's r²SCAN+rVV10 lattice constants. Its lowest two layers are held, as is the underside's ending of H on three dangling bonds in four and BF₃ on the fourth. The top's reconstruction and cover were chosen, and weren't tested against others. For this record DFT relaxed all but the 45 held atoms of the slab's 126 (Al₄₈B₃N₅₁H₁₅F₉), in a periodic cell of 10.75 by 10.75 Å at 120° (1.00 nm²) that is 30 Å high.", "dft": "Plane-wave PAW DFT in our DFT code, with a cutoff of 570 eV (around which the plane waves fade out), a 2×2 mesh of k-points shifted from Γ by 0.5 and 0.5 of a step, Gaussian smearing of 0.02 eV and a dipole correction. Each gas is one molecule in a box, at the same cutoff. Structures were converged on r²SCAN+rVV10's own forces, to 0.03 eV/Å unless a doubt says otherwise, by our optimiser, in which a learned potential only chooses the next point. Each energy is then a single point with a search for lower electronic states, magnetic ones included. The values in HSE06-D3(BJ), rev-vdW-DF2, RPBE and ωB97M-V are such single points on r²SCAN+rVV10's structures, and not those methods' own minima or saddles. RPBE has no dispersion term, so can put a state that dispersion binds, as it does a large adsorbed molecule, far too high.", "search": "Paths were searched with the potential PET-MAD (PET-MAD-S 1.6, learned from r²SCAN without spin), with D3(BJ) added. From 1 choice of reacting atoms it relaxed 112 poses with the bonds half made, tried to climb from 16 of them to saddles, and drove the bonds from 10 other starts, and found 23 paths, repeats included. 3 of the lowest paths were then tried in DFT. The record gives one that runs downhill from the gas if there is one, and otherwise the lowest, preferring those without side reactions. Each saddle has a negative curvature in DFT, and was followed down on both sides. A lower path, or another reaction altogether, may exist. Any barrier between the gas and the path's start wasn't searched for in DFT.", "zero_point_terms": "They are harmonic, from the vibrations of 16 atoms at and around the reacting bonds, with all the others held. Each is for r²SCAN+rVV10's own states, and needn't suit a method whose value is between others. None is given for a value whose free molecule isn't wholly among those atoms.", "warnings": "The optimiser's points go through the program's interface for dynamics, which can warn of a trajectory's energy whenever the search jumps to an unrelated structure. A real change of electronic state at a given structure shows against its single point, and is then listed as a doubt."}, "known_errors": ["This sort of step hasn't been checked against measurements. Where 17 of our saddles' energies from the gas were set against experiments, mostly for small molecules on silicon and metals, r²SCAN+rVV10 was off by 0.38 eV on average (70% of their mean size), and too low in 16. On the same structures the error was 0.30 eV (55%) in rev-vdW-DF2, 0.28 eV (51%) in RPBE.", "In 94 random steps of this kind, a second search with two to four times the tries found a path more than 0.1 eV lower, or one with no barrier, in 6, where barriers averaged 1.0 eV. Six slower ones hadn't ended, and neither search can find a mechanism that wasn't among its routes.", "On our structures, mostly of non-metals, VASP's single points repeated 133 of r²SCAN+rVV10's barriers to 0.008 eV on average (1% of their mean size), and 159 reaction energies to 0.012 eV (1%). A finer k-mesh moved such values by under 0.01 eV on average (under 1%), and by 0.17 eV at most.", "Energies are electronic ones, extrapolated to no smearing, with no zero-point, thermal or entropy terms and no spin–orbit coupling. They hold for this slab and coverage, and the slab's size wasn't varied for this case."], "doubts": ["Some of these results are doubtful; see the notes after them."], "reacting_bonds": {"site_and_mechanism": "the molecule's C atom bonds to the surface group's H atom, and the rest of the molecule stays on the surface", "bonds_to_form": ["C128–H125"], "bonds_to_break": ["Mg127–C128", "N119–H125"], "pairs_that_the_search_drew_together": ["Mg127–N119"], "bonds_free_to_break_or_stay": ["Mg127–C129", "Mg127–C130", "Mg127–C131", "Mg127–C132"]}, "outcome": "One saddle was found on the path. The path's largest rise is from the path's start to the products apart.", "values": [{"quantity": "barrier, for a later part of the step", "definition": "The energy of the saddle less that of the path's start.", "eV": {"r²SCAN+rVV10": 1.23, "HSE06-D3(BJ)": 1.33, "rev-vdW-DF2": 1.1, "RPBE": 0.98, "ωB97M-V": 1.43}, "agreement": "The slab's 4 methods with dispersion span 0.33 eV, or 27% of r²SCAN+rVV10's value.", "zero_point_term_to_add_eV": {"r²SCAN+rVV10": -0.1}}, {"quantity": "saddle's energy from the gas, for a later part of the step", "definition": "The energy of the saddle less that of the reactants apart. It's negative where the saddle lies below the gas's level.", "eV": {"r²SCAN+rVV10": 0.52, "HSE06-D3(BJ)": 0.26, "rev-vdW-DF2": 0.52, "RPBE": 1.98, "ωB97M-V": 0.53}, "agreement": "The slab's 4 methods with dispersion agree on the sign, and span 0.27 eV, or 52% of r²SCAN+rVV10's value. RPBE, without dispersion, has the same sign as r²SCAN+rVV10."}, {"quantity": "reverse barrier, for a part of the step", "definition": "The energy of the saddle less that of the path's end.", "eV": {"r²SCAN+rVV10": 0.57, "HSE06-D3(BJ)": 0.6, "rev-vdW-DF2": 0.59, "RPBE": 0.86, "ωB97M-V": 0.78}, "agreement": "The slab's 4 methods with dispersion span 0.21 eV, or 37% of r²SCAN+rVV10's value.", "zero_point_term_to_add_eV": {"r²SCAN+rVV10": -0.14}}, {"quantity": "largest rise", "definition": "Each method's own largest rise from one state to a later one, between the reactants and the products, among the states that it calculated. In r²SCAN+rVV10 it's from the path's start to the products apart.", "eV": {"r²SCAN+rVV10": 1.33, "HSE06-D3(BJ)": 1.52, "rev-vdW-DF2": 1.1, "RPBE": 1.98, "ωB97M-V": 1.43}, "agreement": "The slab's 4 methods with dispersion span 0.42 eV, or 32% of r²SCAN+rVV10's value.", "zero_point_term_to_add_eV": {"r²SCAN+rVV10": 0.0}}, {"quantity": "reaction energy", "definition": "The energy of the products apart less that of the reactants apart. It's negative where the step releases energy. The surface after was relaxed from this path's end, and may not be in its lowest form.", "eV": {"r²SCAN+rVV10": 0.62, "HSE06-D3(BJ)": 0.46, "rev-vdW-DF2": 0.48, "RPBE": 0.6, "ωB97M-V": 0.51}, "agreement": "The slab's 4 methods with dispersion agree on the sign, and span 0.16 eV, or 26% of r²SCAN+rVV10's value. RPBE, without dispersion, has the same sign as r²SCAN+rVV10."}, {"quantity": "reaction energy before anything leaves", "definition": "The energy of the path's end less that of the reactants apart.", "eV": {"r²SCAN+rVV10": -0.05, "HSE06-D3(BJ)": -0.33, "rev-vdW-DF2": -0.06, "RPBE": 1.12, "ωB97M-V": -0.26}, "agreement": "The slab's 4 methods with dispersion agree on the sign, and span 0.28 eV. RPBE, without dispersion, has the opposite sign to r²SCAN+rVV10."}, {"quantity": "desorption energy of what leaves", "definition": "The energy of the products apart less that of the path's end. It includes the surface's relaxation afterwards, and no barrier to it was searched for.", "eV": {"r²SCAN+rVV10": 0.67, "HSE06-D3(BJ)": 0.79, "rev-vdW-DF2": 0.55, "RPBE": -0.51, "ωB97M-V": 0.76}, "agreement": "The slab's 4 methods with dispersion agree on the sign, and span 0.24 eV, or 36% of r²SCAN+rVV10's value. RPBE, without dispersion, has the opposite sign to r²SCAN+rVV10.", "zero_point_term_to_add_eV": {"r²SCAN+rVV10": -0.03}}], "rate_constants": {"about": "log₁₀ of rates in s⁻¹ over one saddle at one site, by harmonic transition-state theory. Each takes its method's energies, and r²SCAN+rVV10's quantum vibrations of the atoms that the zero-point terms cover, with those under 50 cm⁻¹ raised to that. The spread is that of the methods with dispersion. It isn't the whole error, since tunnelling, other paths, anharmonic motion and the other atoms' entropy are left out. None is given where a barrier is too low for the theory, or from a molecule that the method binds by under 3kT. They haven't been checked against measurements, and aren't rates of growth or etching.", "tables": [{"of": "From the path's start over the saddle. The molecule can desorb instead, so this doesn't rank gases by how readily they react. That saddle is only a later part's, and an earlier one may lie higher. The products lie above this saddle, so the whole step can be far slower.", "rates": [{"celsius": 1100, "log10_per_second": {"r²SCAN+rVV10": 8.6, "HSE06-D3(BJ)": 8.2, "rev-vdW-DF2": 9.0, "RPBE": null, "ωB97M-V": 7.8}, "spread_in_decades": 1.2}, {"celsius": 1350, "log10_per_second": {"r²SCAN+rVV10": 9.2, "HSE06-D3(BJ)": 8.9, "rev-vdW-DF2": 9.6, "RPBE": null, "ωB97M-V": 8.6}, "spread_in_decades": 1.0}, {"celsius": 1600, "log10_per_second": {"r²SCAN+rVV10": 9.7, "HSE06-D3(BJ)": 9.4, "rev-vdW-DF2": 10.0, "RPBE": null, "ωB97M-V": 9.1}, "spread_in_decades": 0.9}]}, {"of": "Backwards from the path's end over the saddle. The molecule can desorb instead, so this doesn't rank gases by how readily they react. That saddle is only a later part's, and an earlier one may lie higher.", "rates": [{"celsius": 1100, "log10_per_second": {"r²SCAN+rVV10": 10.8, "HSE06-D3(BJ)": 10.7, "rev-vdW-DF2": 10.7, "RPBE": null, "ωB97M-V": 10.0}, "spread_in_decades": 0.8}, {"celsius": 1350, "log10_per_second": {"r²SCAN+rVV10": 11.1, "HSE06-D3(BJ)": 11.0, "rev-vdW-DF2": 11.0, "RPBE": null, "ωB97M-V": 10.4}, "spread_in_decades": 0.7}, {"celsius": 1600, "log10_per_second": {"r²SCAN+rVV10": 11.3, "HSE06-D3(BJ)": 11.2, "rev-vdW-DF2": 11.2, "RPBE": null, "ωB97M-V": 10.7}, "spread_in_decades": 0.6}]}]}, "states": {"about": "All of these are r²SCAN+rVV10's, unless a key names another method. An atom's number is its place in the cell, and a bonded neighbour is any atom within about 1.3 times the sum of the covalent radii, which at a saddle can be a mere contact. Energies count from the surface before the step, with any arriving gas far away. An imaginary wavenumber is from DFT's curvature along a direction that the optimiser's model gave, so its size is a lower limit. Stiff vibrations are the harmonic ones above 1300 cm⁻¹, of the atoms around the reacting bonds alone. A slab's gap and edges are those of the whole thin slab at its k-points, surface states and underside included, so they aren't the material's own. Those points omit Γ, so they can overstate even the slab's gap, and serve only to compare states. Where a molecule has no bound empty level, its LUMO is a state of its box. The dipole is the whole cell's, and is positive where its positive end is on top.", "in_order": [{"state": "the surface before the step", "is": "a minimum", "lengths_Å": {"N119–H125": 1.01}, "stiff_vibrations_per_cm": [3554], "bonded_neighbours_Å": {"N119": "H125 1.01, Al10 1.99, Al7 2.00, Al6 2.00", "H125": "N119 1.01"}, "bader_charges_e": {"N119": -1.99, "H125": 0.37}, "gap_eV": {"r²SCAN+rVV10": 4.36, "HSE06-D3(BJ)": 5.11}, "band_edges_from_the_vacuum_eV": {"r²SCAN+rVV10": {"highest_filled": -6.33, "lowest_empty": -1.97}, "HSE06-D3(BJ)": {"highest_filled": -6.86, "lowest_empty": -1.75}}, "dipole_e_Å": 1.11}, {"state": "the arriving gas", "is": "a molecule of MgC₁₀H₁₀", "lengths_Å": {"Mg127–C128": 2.32, "Mg127–C129": 2.32, "Mg127–C130": 2.32, "Mg127–C131": 2.32, "Mg127–C132": 2.32}, "bonded_neighbours_Å": {"Mg127": "10 C at 2.32 to 2.32", "C128": "H133 1.08, C129 1.42, C132 1.42, Mg127 2.32", "C129": "H134 1.08, C128 1.42, C130 1.42, Mg127 2.32", "C130": "H135 1.08, C131 1.42, C129 1.42, Mg127 2.32", "C131": "H136 1.08, C132 1.42, C130 1.42, Mg127 2.32", "C132": "H137 1.08, C131 1.42, C128 1.42, Mg127 2.32"}, "bader_charges_e": {"Mg127": 1.71, "C128": -0.2, "C129": -0.2, "C130": -0.2, "C131": -0.2, "C132": -0.2}, "homo_lumo_gap_eV": {"r²SCAN+rVV10": 5.24, "HSE06-D3(BJ)": 5.38}}, {"state": "the path's start", "is": "a minimum", "energy_eV": -0.71, "lengths_Å": {"C128–H125": 2.66, "Mg127–C128": 3.32, "N119–H125": 1.02, "Mg127–N119": 2.18, "Mg127–C129": 2.63, "Mg127–C130": 2.33, "Mg127–C131": 2.95, "Mg127–C132": 3.47}, "bonded_neighbours_Å": {"N119": "H125 1.02, Al7 1.93, Al10 2.04, Al6 2.35, Mg127 2.18", "H125": "N119 1.02", "Mg127": "H124 2.06, N119 2.18, C130 2.33, C140 2.38, C139 2.42, C141 2.42, C142 2.48, C138 2.49, C129 2.63", "C128": "H133 1.08, C129 1.39, C132 1.41", "C129": "H134 1.08, C128 1.39, C130 1.43, Mg127 2.63", "C130": "H135 1.08, C131 1.41, C129 1.43, Mg127 2.33", "C131": "H136 1.08, C130 1.41, C132 1.42", "C132": "H137 1.08, C128 1.41, C131 1.42"}, "bader_charges_e": {"N119": -2.01, "H125": 0.34, "Mg127": 1.71, "C128": -0.05, "C129": -0.13, "C130": -0.27, "C131": -0.14, "C132": -0.25, "sum over the atoms from the gas": 0.01}, "gap_eV": {"r²SCAN+rVV10": 3.15, "HSE06-D3(BJ)": 3.74}, "dipole_e_Å": 0.9, "other_bonds_since_the_reactants": "H124–Mg127 formed"}, {"state": "the saddle", "is": "a saddle", "energy_eV": 0.52, "lengths_Å": {"C128–H125": 1.32, "Mg127–C128": 3.03, "N119–H125": 1.54, "Mg127–N119": 2.08, "Mg127–C129": 2.45, "Mg127–C130": 2.53, "Mg127–C131": 3.25, "Mg127–C132": 3.55}, "angles_deg": {"Mg127–C128–H125": 46, "N119–H125–C128": 167}, "imaginary_wavenumber_per_cm": 994, "bonded_neighbours_Å": {"N119": "Al10 2.00, Al6 2.04, Al7 2.05, Mg127 2.08", "H125": "C128 1.32", "Mg127": "N119 2.08, C142 2.39, C138 2.40, C141 2.40, C139 2.42, C140 2.43, C129 2.45, C130 2.53", "C128": "H133 1.08, H125 1.32, C132 1.45, C129 1.45", "C129": "H134 1.08, C130 1.39, C128 1.45, Mg127 2.45", "C130": "H135 1.08, C129 1.39, C131 1.44, Mg127 2.53", "C131": "H136 1.08, C132 1.37, C130 1.44", "C132": "H137 1.08, C131 1.37, C128 1.45"}, "bader_charges_e": {"N119": -2.26, "H125": 0.29, "Mg127": 1.71, "C128": -0.16, "C129": -0.17, "C130": -0.17, "C131": -0.07, "C132": -0.08}, "gap_eV": {"r²SCAN+rVV10": 3.58, "HSE06-D3(BJ)": 4.19}, "dipole_e_Å": 1.13}, {"state": "the path's end", "is": "a minimum", "energy_eV": -0.05, "lengths_Å": {"C128–H125": 1.1, "Mg127–C128": 3.67, "N119–H125": 3.41, "Mg127–N119": 1.96, "Mg127–C129": 2.67, "Mg127–C130": 2.8, "Mg127–C131": 3.79, "Mg127–C132": 4.21}, "bonded_neighbours_Å": {"N119": "Al10 1.96, Al6 1.98, Al7 1.99, Mg127 1.96", "H125": "C128 1.10", "Mg127": "N119 1.96, C140 2.35, C139 2.36, C141 2.38, C138 2.42, C142 2.43, C129 2.67", "C128": "H133 1.10, H125 1.10, C132 1.49, C129 1.49", "C129": "H134 1.08, C130 1.36, C128 1.49, Mg127 2.67", "C130": "H135 1.08, C129 1.36, C131 1.45", "C131": "H136 1.08, C132 1.35, C130 1.45", "C132": "H137 1.08, C131 1.35, C128 1.49"}, "bader_charges_e": {"N119": -2.41, "H125": 0.09, "Mg127": 1.7, "C128": -0.01, "C129": -0.15, "C130": -0.1, "C131": -0.04, "C132": -0.06}, "gap_eV": {"r²SCAN+rVV10": 3.22, "HSE06-D3(BJ)": 4.06}, "dipole_e_Å": 1.38}, {"state": "the surface after the step", "is": "a minimum", "lengths_Å": {"Mg127–N119": 1.92}, "bonded_neighbours_Å": {"N119": "Mg127 1.92, Al10 1.97, Al6 1.97, Al7 1.98", "Mg127": "N119 1.92, C140 2.30, C139 2.30, C141 2.30, C138 2.31, C142 2.31"}, "bader_charges_e": {"N119": -2.42, "Mg127": 1.69}, "gap_eV": {"r²SCAN+rVV10": 4.03, "HSE06-D3(BJ)": 4.74}, "band_edges_from_the_vacuum_eV": {"r²SCAN+rVV10": {"highest_filled": -6.05, "lowest_empty": -2.03}, "HSE06-D3(BJ)": {"highest_filled": -6.53, "lowest_empty": -1.79}}, "dipole_e_Å": 1.15}, {"state": "the leaving gas", "is": "a molecule of C₅H₆", "lengths_Å": {"C128–H125": 1.1}, "bonded_neighbours_Å": {"H125": "C128 1.10", "C128": "H125 1.10, H133 1.10, C129 1.50, C132 1.50", "C129": "H134 1.08, C130 1.35, C128 1.50", "C130": "H135 1.08, C129 1.35, C131 1.46", "C131": "H136 1.08, C132 1.35, C130 1.46", "C132": "H137 1.08, C131 1.35, C128 1.50"}, "bader_charges_e": {"H125": 0.03, "C128": 0.02, "C129": -0.05, "C130": -0.04, "C131": -0.04, "C132": -0.05}, "homo_lumo_gap_eV": {"r²SCAN+rVV10": 4.15, "HSE06-D3(BJ)": 5.0}}]}, "structures": {"about": "Positions in Å of the reacting groups and the atoms that hold them, with the vacuum along +z. The slab is periodic in its plane, so two bonded atoms may be printed a cell apart. The minima and saddles are r²SCAN+rVV10's.", "the path's start": "Al6 3.49 3.23 16.04; Al7 1.03 4.64 16.11; Al10 3.52 6.10 16.35; N119 2.42 4.78 17.44; H124 0.86 7.57 17.65; H125 2.66 4.25 18.28; Mg127 1.36 6.01 18.90; C128 4.58 5.58 19.55; C129 3.54 5.98 20.37; C130 3.06 7.24 19.91; C131 3.84 7.61 18.80; C132 4.77 6.56 18.56; H133 5.16 4.67 19.63; H134 3.17 5.44 21.24; H135 2.35 7.89 20.42; H136 3.83 8.60 18.36; H137 5.68 6.61 17.97; C138 -0.26 4.18 19.35; C139 0.53 4.40 20.50; C140 0.25 5.70 20.98; C141 -0.70 6.30 20.13; C142 -1.02 5.35 19.12; H143 -0.29 3.26 18.78; H144 1.22 3.69 20.93; H145 0.70 6.17 21.85; H146 -1.14 7.28 20.25; H147 -1.85 5.44 18.43", "the saddle": "Al6 3.46 3.31 16.20; Al7 1.07 4.66 16.12; Al10 3.49 6.07 16.17; N119 2.66 4.74 17.41; H124 0.99 7.52 17.67; H125 3.72 4.83 18.53; Mg127 1.55 5.46 19.01; C128 4.53 5.21 19.50; C129 3.52 5.56 20.47; C130 3.19 6.89 20.30; C131 4.10 7.46 19.34; C132 4.95 6.47 18.92; H133 5.21 4.37 19.62; H134 3.07 4.86 21.16; H135 2.43 7.44 20.84; H136 4.11 8.50 19.03; H137 5.80 6.56 18.26; C138 -0.29 3.94 19.27; C139 0.46 3.85 20.46; C140 0.38 5.10 21.12; C141 -0.39 5.97 20.33; C142 -0.82 5.25 19.18; H143 -0.44 3.12 18.58; H144 1.00 2.98 20.80; H145 0.85 5.36 22.06; H146 -0.65 7.00 20.56; H147 -1.53 5.61 18.46", "the path's end": "Al6 3.47 3.31 16.20; Al7 1.10 4.67 16.14; Al10 3.47 6.04 16.16; N119 2.67 4.71 17.35; H124 0.95 7.68 17.66; H125 5.50 5.90 18.85; Mg127 1.95 5.08 19.14; C128 5.27 6.54 19.72; C129 4.03 6.14 20.44; C130 3.18 7.20 20.49; C131 3.79 8.33 19.80; C132 5.01 7.97 19.35; H133 6.15 6.44 20.36; H134 3.90 5.18 20.94; H135 2.23 7.24 21.00; H136 3.33 9.30 19.69; H137 5.71 8.61 18.83; C138 0.01 3.67 19.45; C139 0.91 3.48 20.53; C140 0.99 4.70 21.25; C141 0.15 5.64 20.60; C142 -0.45 5.00 19.49; H143 -0.24 2.91 18.72; H144 1.42 2.56 20.77; H145 1.56 4.87 22.15; H146 -0.03 6.66 20.91; H147 -1.17 5.46 18.82"}, "notes_on_the_results": {"doubts": ["At the path's start Mg127–C128 parted already. No saddle was located for that, and one may lie higher.", "The path starts where Mg127–C132 parted already. No path up to there was converged, so a higher saddle may come first."]}, "run_times": ["relaxations with the learned potential PET-MAD and D3(BJ) (126 atoms): 55 s on 8 vCPUs (AMD EPYC).", "search for the step's paths with the learned potential PET-MAD and D3(BJ) (147 atoms): 6,171 s on 16 vCPUs (AMD EPYC).", "r²SCAN+rVV10 relaxation in our DFT code, with the learned potential PET-MAD choosing the steps, 4 runs (126 to 147 atoms): 69 to 165 s each on 16 vCPUs (AMD EPYC).", "r²SCAN+rVV10 single point in our DFT code, with a search for lower electronic states, 7 runs (126 to 147 atoms): 128 to 285 s each on 16 vCPUs (AMD EPYC).", "r²SCAN+rVV10 relaxation of a molecule in our DFT code, with the learned potential PET-MAD choosing the steps, 2 runs (11 to 21 atoms): 41 to 51 s each on 8 vCPUs (AMD EPYC).", "r²SCAN+rVV10 single point of a molecule in our DFT code, with a search for lower electronic states, 2 runs (11 to 21 atoms): 54 to 60 s each on 8 vCPUs (AMD EPYC).", "r²SCAN+rVV10 search for saddles and their ends in our DFT code, with the learned potential PET-MAD choosing the steps, 3 runs (147 atoms): 1,295 to 1,895 s each on 16 vCPUs (AMD EPYC).", "rev-vdW-DF2 single point of a molecule in our DFT code, with a search for lower electronic states, 2 runs (11 to 21 atoms): 27 to 33 s each on 8 vCPUs (AMD EPYC).", "RPBE single point of a molecule in our DFT code, with a search for lower electronic states, 2 runs (11 to 21 atoms): 17 to 18 s each on 8 vCPUs (AMD EPYC).", "HSE06-D3(BJ) single point of a molecule in our DFT code, with a search for lower electronic states (21 atoms): 14 s on one H200.", "ωB97M-V single point of a molecule in our DFT code, with a search for lower electronic states (21 atoms): 17 s on one H200.", "HSE06-D3(BJ) single point of a molecule in our DFT code, with a search for lower electronic states (11 atoms): 34 s on 8 vCPUs (AMD EPYC).", "ωB97M-V single point of a molecule in our DFT code, with a search for lower electronic states (11 atoms): 90 s on 8 vCPUs (AMD EPYC).", "rev-vdW-DF2 single point in our DFT code, with a search for lower electronic states (126 atoms): 105 s on 16 vCPUs (AMD EPYC).", "RPBE single point in our DFT code, with a search for lower electronic states (126 atoms): 76 s on 16 vCPUs (AMD EPYC).", "HSE06-D3(BJ) single point in our DFT code, with a search for lower electronic states (126 atoms): 22 s on one H200.", "ωB97M-V single point in our DFT code, with a search for lower electronic states (126 atoms): 57 s on one H200.", "rev-vdW-DF2 single points on 4 structures in our DFT code, with a search for lower electronic states (147 atoms): 485 s on 16 vCPUs (Intel Xeon).", "RPBE single points on 4 structures in our DFT code, with a search for lower electronic states (147 atoms): 371 s on 16 vCPUs (AMD EPYC).", "HSE06-D3(BJ) single points on 4 structures in our DFT code, with a search for lower electronic states (147 atoms): 95 s on one H200.", "ωB97M-V single points on 4 structures in our DFT code, with a search for lower electronic states (147 atoms): 219 s on one H200.", "r²SCAN+rVV10 force constants by finite differences in our DFT code, 5 runs (126 to 147 atoms): 452 to 1,676 s each on 16 vCPUs (AMD EPYC, Intel Xeon).", "r²SCAN+rVV10 force constants by finite differences in our DFT code, 2 runs (11 to 21 atoms): 297 to 352 s each on 8 vCPUs (AMD EPYC)."]}